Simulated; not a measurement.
{"formula": "YTaO4", "space_group": "P2/c", "property": "relaxed structure and ground state", "method": {"name": "B3LYP", "program": "dft", "in_general": "The crystal is relaxed with density functional theory in a plane-wave PAW code, using B3LYP, a hybrid functional that was fitted to molecules, with a fifth of exact exchange, with spin. DFT starts from a learned potential's guess (PET-MAD or PET-OMat) where that lies near the starting structure, and from the starting structure too where the guess goes far. A few collinear magnetic orders are tried wherever a moment survives, and the relaxation keeps the starting symmetry unless such an order lowers it. All this is at 0 K, for perfectly ordered crystals, without zero-point energy, spin–orbit coupling, a Hubbard U or long-range dispersion forces. Here r²SCAN relaxes each crystal first and searches its magnetic orders. B3LYP then relaxes it again on a coarser k-mesh, and its energy is corrected to the usual mesh by the change that r²SCAN shows between the two. In HSE06, where we tested it, that leaves an error of about 2 meV per atom in an insulator, and up to 20 in a metal. Where both functionals give a crystal no moments and a gap of over 0.15 eV, and r²SCAN shows that the coarser mesh displaces its structure, that is corrected in the same way."}, "values": {"volume_Å3_per_atom": 12.7, "density_g_per_cm3": 7.27, "formation_energy_eV_per_atom": -3.596, "band_gap_eV": 6.09, "least_direct_gap_eV": 6.39, "magnetic_order": "none"}, "structure": {"cell": {"a": 5.141, "b": 5.596, "c": 5.326, "beta": 95.9}, "sites": [["Y", "2e", 0, 0.2253, 0.25], ["Ta", "2f", 0.5, 0.6888, 0.25], ["O", "4g", 0.2492, 0.096, 0.6024], ["O", "4g", 0.2751, 0.4267, 1.0089]], "relaxed_in": "B3LYP", "starting_structure": "a measured one from the Crystallography Open Database", "before_relaxation": {"space_group": "P2/c", "cell": {"a": 5.111, "b": 5.451, "c": 5.298, "beta": 96.45}, "sites": [["Y", "2e", 0, 0.2342, 0.25], ["Ta", "2f", 0.5, 0.6944, 0.25], ["O", "4g", 0.252, 0.084, 0.602], ["O", "4g", 0.268, 0.434, 0.989]]}}, "measured": ["Measured at an unlisted temperature: a = 5.111 Å, b = 5.451 Å, c = 5.298 Å and β = 96.45° (Brixner and Chen, Journal of the Electrochemical Society 130, 2435, 1983; COD 1535553). The relaxed volume is 3.9% larger. In the measured cell, the relaxed fractional coordinates put every atom within 0.12 Å of its measured place."], "notes_on_the_results": {"notes": ["Relaxed YTaO₄: space group P2/c, 12 atoms in the primitive cell, 12.70 Å³ per atom, 7.27 g/cm³", "Neighbours: Y has 8 O (6 at 2.28 to 2.39 and 2 at 2.70 Å). Ta has 6 O (2 at 1.88, 2 at 2.00 and 2 at 2.20 Å). O1 has 1 Ta at 1.88 Å and 2 Y at 2.28 and 2.39 Å. O2 has 2 Ta at 2.00 and 2.20 Å and 2 Y at 2.30 and 2.70 Å. The shortest Ta–Ta distance is 3.40 Å, Y–Ta 3.54 Å and Y–Y 3.67 Å.", "Formation energy: −3.596 eV per atom, from hcp Y (space group P6_3/mmc, antiferromagnetic in the lowest state that our search found in B3LYP, unlike the real metal), bcc Ta (space group Im-3m) and O₂ molecules.", "Magnetism: no moments.", "r²SCAN had relaxed the crystal to 12.27 Å³ per atom.", "Band gap (B3LYP): 6.09 eV, indirect, from Γ to a point near k = (0.33, 0.5, 0.36). The least direct gap is 6.39 eV, at a point near k = (0.26, 0.3, 0.3). On this structure r²SCAN's gap is 4.66 eV, and its least direct gap is 4.96 eV. Here k is in the reciprocal axes of the conventional cell."]}, "run_times": {"this_calculation": ["r²SCAN single point, 4 runs (12 atoms): from 8 s to 15 s (both of those: 280 k-points) on 4 vCPUs, summing to 46 s.", "r²SCAN relaxation (12 atoms, 72 k-points, 6 steps): 18 s on 4 vCPUs (Intel Xeon).", "B3LYP relaxation (12 atoms, 3×3×3 k-mesh, 7 steps): 17 s on 16 vCPUs (AMD EPYC).", "r²SCAN single point with band energies, 3 runs (12 atoms, 60 k-points): from 5 s (bands at 20 k-points) to 11 s (bands at 148 k-points) on 4 vCPUs, summing to 22 s.", "B3LYP single point with band energies (12 atoms, 36 k-points, bands at 5 k-points): 14 s on 16 vCPUs (Intel Xeon).", "Together these used 14 vCPU-minutes."]}}